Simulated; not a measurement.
{"formula": "C4H14CoN2O6P2", "space_group": "C2/c", "property": "band gap and magnetic moments under pressure", "method": {"name": "r²SCAN+rVV10, from cells of slightly less and more volume with the shape and atoms relaxed, at 0 K", "program": "dft", "known_error": "In our tests of r²SCAN on nine mostly stiff crystals without moments, the gap's dE/d ln V was on average 1.0 eV from the measured one and its dE/dP 7 meV per GPa, though a soft crystal's error per GPa can be many times that, and those tests say nothing of a magnet's slopes."}, "notes": ["Its molecules, chains or layers are only weakly bound to one another, so the modulus, and any slope per GPa, is rough.", "The remaining notes are on the crystal's structure and ground state.", "Without a U, the gap in r²SCAN+rVV10 of a compound with moments on an open d shell can be several times too narrow.", "r²SCAN+rVV10 can choose the wrong magnetic order, or give one to a crystal that really has none."], "caution": "Some of these results are doubtful; see the notes after them.", "structure": {"cell": {"a": 17.283, "b": 7.291, "c": 8.715, "beta": 104.72}, "sites": [["N", "8f", 0.1904, 0.1105, 0.4875], ["H", "8f", -0.004, 0.1605, 0.0933], ["H", "8f", 0.1181, 0.3235, 0.5365], ["H", "8f", 0.164, 0.0113, 0.5471], ["H", "8f", 0.1619, 0.1111, 0.3651], ["H", "8f", 0.1963, 0.4579, 0.3659], ["H", "8f", 0.2055, 0.2778, 0.688], ["H", "8f", 0.2215, 0.4311, 0.0528], ["Co", "4e", 0, 0.586, 0.25], ["C", "8f", 0.1815, 0.291, 0.5598], ["C", "8f", 0.2242, 0.4392, 0.4922], ["P", "8f", 0.0688, 0.2447, 0.0869], ["O", "8f", 0.0685, 0.2637, 0.9124], ["O", "8f", 0.073, 0.4279, 0.1735], ["O", "8f", 0.1364, 0.1176, 0.1709]], "relaxed_in": "r²SCAN+rVV10", "starting_structure": "a measured one from the Crystallography Open Database"}, "values": {"gap_slope_with_pressure_meV_per_GPa": null, "gap_slope_with_log_volume_eV": null, "least_direct_gap_slope_with_log_volume_eV": null, "log_moment_slope_with_log_volume": 0.01, "hydrostatic_bulk_modulus_GPa": 21.0}, "ground_state": {"method": "r²SCAN+rVV10", "program": "dft", "energy_above_hull_meV_per_atom": 126, "band_gap_eV": 2.52, "magnetic_order": "antiferromagnetic"}, "notes_on_the_results": {"notes": ["With 2% less and more volume (steps of 0.02 in ln V), and the shape and atoms relaxed, in the same magnetic order, the pressure changes by +0.40 and −0.44 GPa, which is a bulk modulus of 21.0 GPa. Each 1% of volume changes a by 0.24%, b by 0.86% and c by −0.27%, and the angles too.", "The r²SCAN+rVV10 gap changes by −19 meV when squeezed and by −4 meV when stretched. Those make no single slope. The squeezed side alone gives a dE/d ln V of 0.95 eV and the stretched side −0.19, and neither counts as a result.", "The least direct gap changes by −19 meV when squeezed and by −3 meV when stretched. Those make no single slope. The squeezed side alone gives a dE/d ln V of 0.95 eV and the stretched side −0.15, and neither counts as a result.", "The integral of the spin density's size, which is 0.10 μB per atom, changes by −0.03% when squeezed and by +0.03% when stretched, so d ln m/d ln V is 0.01."]}, "run_times": {"this_property": ["r²SCAN+rVV10 relaxation in a fixed cell, 9 runs (58 atoms, 75 k-points, spin-polarised): from 2.0 min (4 steps) to 4.3 min (9 steps) on 16 vCPUs (AMD EPYC), summing to 29 min.", "r²SCAN+rVV10 single point with band energies, 3 runs (58 atoms, 75 k-points, spin-polarised): from 67 s to 1.7 min (both of those: bands at 34 k-points) on 16 vCPUs (AMD EPYC), summing to 4.3 min.", "Together these used 8.9 vCPU-hours."]}}